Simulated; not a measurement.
{"formula": "AcOsSiH", "space_group": "P4/nmm", "property": "band gap", "method": {"name": "HSE06, without phonons or spin–orbit coupling, but for the values that name the coupling", "program": "dft", "known_error": "In our tests HSE06 closed several narrow gaps, of up to 0.3 eV, and an optical one of 0.75 eV. A zero can also be false where the real crystal has a lower symmetry."}, "values": {"band_gap_eV": 0.0, "band_gap_with_spin_orbit_eV": 0.0}, "structure": {"origin_choice": 2, "cell": {"a": 4.268, "c": 8.138}, "sites": [["Ac", "2c", 0.25, 0.25, 0.3224], ["Os", "2a", 0.75, 0.25, 0], ["Si", "2c", 0.25, 0.25, 0.8669], ["H", "2b", 0.75, 0.25, 0.5]], "relaxed_in": "r²SCAN", "starting_structure": "a calculated one from the Alexandria database"}, "ground_state": {"method": "r²SCAN", "program": "dft", "energy_above_hull_meV_per_atom": 0, "band_gap_eV": 0.0, "band_gap_with_spin_orbit_eV": 0.0, "magnetic_order": "none"}, "notes_on_the_results": {"notes": ["When HSE06 is made self-consistent with spin–orbit coupling, there is still no gap.", "The remaining notes are on the crystal's structure and ground state.", "Spin–orbit coupling takes the ground state's density of states at the Fermi level from 0.29 to 0.35 per eV per atom."]}, "run_times": {"this_property": ["HSE06 single point with band energies (8 atoms, 128 k-points, bands at 5 k-points): 48 s on 16 vCPUs (Intel Xeon).", "HSE06 single point (8 atoms, 128 k-points): 21 s on 16 vCPUs (Intel Xeon).", "r²SCAN+SOC single point with band energies (8 atoms, 192 k-points, with a search for the band edges over many further k-points): 1.9 min on 16 vCPUs (Intel Xeon).", "HSE06+SOC single point with band energies (8 atoms, 128 k-points, bands at 4 k-points): 2.8 h on 32 vCPUs (Intel Xeon).", "Together these used 92 vCPU-hours."]}}